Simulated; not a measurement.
{"title": "Selective deposition: binding and first reactions of IiPr [1,3-diisopropylimidazol-2-ylidene] on amorphous Al₂O₃ with 7.2 OH per nm²", "notation": "A star marks what is bound to the surface. ·H marks a molecule or ligand that has taken up a hydrogen.", "series": [{"series": "Selective deposition: IiPr [1,3-diisopropylimidazol-2-ylidene] on each surface", "what_changes": "the surface"}, {"series": "Selective deposition: each inhibitor on amorphous Al₂O₃ with 7.2 OH per nm²", "what_changes": "the inhibitor"}], "method": {"slab": "The slab was cut from a glass that the learned potential PET-MAD-S 1.6 quenched from the melt, and that r²SCAN+rVV10 relaxed to zero stress. Its lower part is held, and carries three split water molecules. That potential placed the water, and annealed the slab, and r²SCAN+rVV10 then chose among several forms. The cell holds 2 copies of that patch, and the counts and areas in its description are for one. For this record DFT relaxed all but the 104 held atoms of the slab's 222 (Al₇₂H₂₈O₁₂₂), in a periodic cell of 14.95 by 14.84 Å at 92° (2.22 nm²) that is 35 Å high.", "dft": "Plane-wave PAW DFT, with a cutoff of 540 eV (around which the plane waves fade out), the Γ point alone, Gaussian smearing of 0.01 eV and a dipole correction. Each gas is one molecule in a box, at the same cutoff. Structures were converged on r²SCAN+rVV10's own forces, to 0.03 eV/Å unless a doubt says otherwise, by our optimiser, in which a learned potential only chooses the next point. Each energy is then a single point with a search for lower electronic states, magnetic ones included. The values in HSE06-D3(BJ), optB88-vdW, rev-vdW-DF2 and ωB97M-V are such single points on r²SCAN+rVV10's structures, and not those methods' own minima or saddles.", "search_for_poses": "Poses of the whole molecule were proposed by the learned potential PET-MAD-S 1.6.0 and another learned potential, from 240 starts and by brief heating. DFT relaxed 6 of the lowest. The bound state is the lowest that stayed whole, of those and of the reactions' own starts, and a lower one may exist.", "search_for_reactions": "The sorts of reaction were chosen by rule, from the molecule's groups and the face's sites. Each was searched with the potential PET-MAD (PET-MAD-S 1.6, learned from r²SCAN without spin), with D3(BJ) added, from many docked starts at a few sites of each kind and from the lowest poses, by climbing from half-made bonds and by driving them. A second search with a learned potential proposed further paths. DFT followed the likeliest paths of the likeliest sorts, going by their tops and by how firmly their products are held. A product is its own path's, and a lower one may lie at another site. No barrier was searched for between the gas, the bound state and a path's own start. A lower path, or another reaction altogether, may exist.", "warnings": "The optimiser's points go through the program's interface for dynamics, which can warn of a trajectory's energy whenever the search jumps to an unrelated structure. A real change of electronic state at a given structure shows against its single point, and is then listed as a doubt.", "states": "All of these are r²SCAN+rVV10's, unless a key names another method. An atom's number is its place in the cell, and a bonded neighbour is any atom within about 1.3 times the sum of the covalent radii, which at a saddle can be a mere contact. Energies count from the surface before the step, with any arriving gas far away. An imaginary wavenumber is from DFT's curvature along a direction that the optimiser's model gave, so its size is a lower limit. A slab's gap and edges are those of the whole thin slab at its k-points, surface states and underside included, so they aren't the material's own. Where a molecule has no bound empty level, its LUMO is a state of its box. The dipole is the whole cell's, and is positive where its positive end is on top. Positions are those of the molecule and the atoms that hold it, with the vacuum along +z."}, "known_errors": ["This method's transition states missed our check against measurements: r²SCAN+rVV10 put 18 of 19, mostly of small molecules on silicon and metals, lower against the gas than experiments do, and was off by 0.38 eV on average (76% of their mean size, or 3.7 decades in a rate at 250 °C), and rev-vdW-DF2 by 0.30 eV (59%). A second check judged r²SCAN+rVV10's mean errors by pass marks that we fixed beforehand. Its measurements are mostly of small molecules, and its desorptions mostly of weakly bound ones, near 200 K. The 55 free-energy barriers to desorption from metals were 22% off, mostly too high, which passes, but is no better than guessing one value for all (rev-vdW-DF2 was 30% off, mostly too low, and misses). Without Au and Ag r²SCAN+rVV10's error is 32%, which would miss. The 31 on bare oxides and graphite were 18% off, which passes (rev-vdW-DF2 was 29% off, and misses). The 20 prefactors of desorption were 1.5 decades off, mostly too high, which only just passes, but is no better than guessing one value for all. The 16 free-energy barriers to a first reaction on metals were 26% off, mostly too low, which misses (rev-vdW-DF2 was 26% off, mostly too low, and misses). The 14 free-energy barriers to a layer's decomposition on metals were 51% off, mostly too high, which misses, and is no better than guessing one value for all (rev-vdW-DF2 was 50% off, and misses). The worst was four times too high, in a perfect layer that left its fragments no free site, and 3 more layers gave no value. The 10 chances that a precursor reacts at a collision were 4.2 decades off, too high in 8, which misses, and is no better than guessing one value for all (rev-vdW-DF2 was 4.0 decades off, too high in 8, and misses). About half of those references are our estimates from the dose that saturates a face, whereas the calculation is for its best site. The 12 chances that H₂ or CH₄ reacts at a collision with a metal were 1.6 decades off, too high in 12, which passes (rev-vdW-DF2 was 1.0 decades off, too high in 10, and passes). The 43 full layers' densities were 27% off, which misses. On metals the outcome was right for 42 of 43 molecules that react on heating, and 18 of 27 that leave whole, which misses. Another 5 of its slowest cases hadn't ended. No rate was checked for a precursor of Mo, Ru or Hf, on a native oxide, or for any precursor on a layer.", "In r²SCAN+rVV10, 39 bound states moved by 0.02 eV on average (1% of the binding), and by 0.2 eV at most. The tops of 34 fastest reactions moved by 0.11 eV (11% of the barrier): four were lower by 0.1 to 0.5 eV, and three were higher, the worst by 0.8 and 1.2 eV. Once a slower reaction's top fell by 0.5 eV, which made it the fastest. Both searches share their potentials and their rules for sites, so they can miss the same path.", "Outside the rates, energies are electronic ones, extrapolated to no smearing, with no zero-point, thermal or entropy terms and no spin–orbit coupling. They hold for this slab and coverage, and the slab's size wasn't varied for this case.", "The face is one ideal slab, without steps, defects or impurities other than any that its description names, and it carries one such molecule in each cell.", "These are calculated steps on ideal slabs, and no forecast of whether or where a film grows, even where the methods agree. A rule that we built on such steps called 22 of 50 published cases of selective deposition rightly (44%), where always saying “no selectivity” gets 25.", "The Al₂O₃ slab isn't in its lowest form. The values here count from the slab as it was prepared, unless they say otherwise."], "doubts": ["This is one patch of 1.1 nm² of one glass, whose sites differ from each other and from other patches'."], "binding": {"value": {"quantity": "adsorption energy, which is negative where it binds. With its sign turned it's the barrier to desorption, if none lies in the way of adsorption", "eV": {"r²SCAN+rVV10": -2.09, "HSE06-D3(BJ)": -2.13, "optB88-vdW": -2.28, "rev-vdW-DF2": -1.98, "ωB97M-V": -2.15}, "agreement": "The slab's 5 methods with dispersion agree on the sign, and span 0.30 eV, or 14% of r²SCAN+rVV10's value."}, "relaxed_poses_above_the_lowest_in_r²SCAN+rVV10_eV": "0.00, 0.00, 0.00, 0.21 (it reacted), 0.21 (it reacted), 0.38 (it reacted). These are the relaxations' own energies, before any search for a lower magnetic state.", "held_by": "1 bond between its C and the face's Al", "shortest_distances_Å": {"its C to the face's Al": 2.11}, "states": {"the surface alone": {"bonded_neighbours_Å": {"Al129": "O89 1.72, O155 1.76, O151 1.78, O161 1.80", "Al177": "O179 1.82, O161 1.85, O141 1.85, O111 1.88, O155 1.93"}, "bader_charges_e": {"Al129": 2.57, "Al177": 2.59}, "gap_eV": {"r²SCAN+rVV10": 4.59, "HSE06-D3(BJ)": 5.68}, "band_edges_from_the_vacuum_eV": {"r²SCAN+rVV10": {"highest_filled": -6.72, "lowest_empty": -2.13}, "HSE06-D3(BJ)": {"highest_filled": -7.6, "lowest_empty": -1.92}}, "dipole_e_Å": -0.48}, "the free molecule": {"bonded_neighbours_Å": {"N226": "C227 1.36, C233 1.38, C224 1.46", "C227": "N226 1.36, N228 1.36", "H237": "C224 1.09"}, "bader_charges_e": {"N226": -1.3, "C227": 0.79, "H237": 0.03}, "homo_lumo_gap_eV": {"r²SCAN+rVV10": 4.77, "HSE06-D3(BJ)": 5.14}}, "the bound molecule": {"bonded_neighbours_Å": {"Al129": "O89 1.71, O155 1.75, O161 1.79, O151 1.80", "Al177": "O179 1.83, O141 1.87, O161 1.89, O155 2.02, C227 2.11", "N226": "C227 1.36, C233 1.37, C224 1.47", "C227": "N226 1.36, N228 1.37, Al177 2.11", "H237": "C224 1.08"}, "bader_charges_e": {"Al129": 2.57, "Al177": 2.58, "N226": -1.29, "C227": 0.57, "H237": 0.05, "sum over the atoms from the gas": 0.05}, "gap_eV": {"r²SCAN+rVV10": 4.62, "HSE06-D3(BJ)": 5.62}, "dipole_e_Å": 0.47}}, "vibrations": {"method": "r²SCAN+rVV10, harmonic, with imaginary wavenumbers written as negative", "moving_atoms": "C9H16N2", "zero_point_energy_less_the_reactants_eV": 0.1, "wavenumbers_per_cm": [3296, 3274, 3175, 3132, 3130, 3123, 3117, 3105, 3096, 3091, 3089, 3084, 3022, 3020, 3017, 3017, 1597, 1506, 1503, 1502, 1493, 1486, 1483, 1477, 1468, 1458, 1434, 1412, 1406, 1393, 1389, 1385, 1336, 1327, 1318, 1308, 1289, 1212, 1191, 1188, 1148, 1143, 1134, 1104, 1082, 1049, 1008, 955, 954, 941, 927, 899, 892, 839, 739, 705, 683, 672, 629, 569, 457, 439, 431, 381, 327, 307, 295, 269, 262, 250, 213, 205, 157, 149, 126, 115, 82, 69, 57, 40, 23]}, "positions_Å": "O89 7.38 14.34 12.62; Al129 7.55 14.27 14.32; O141 5.43 11.14 15.94; O151 9.02 15.16 14.88; O155 7.37 12.64 14.93; O161 5.93 14.69 14.95; Al177 5.51 12.98 15.66; O179 3.70 13.20 15.44; C223 8.32 15.80 18.44; C224 7.00 15.63 17.70; C225 6.19 16.92 17.65; N226 6.19 14.56 18.32; C227 5.61 13.50 17.70; N228 4.93 12.87 18.70; C229 4.16 11.61 18.59; C230 5.06 10.44 18.98; C231 2.91 11.66 19.46; C232 5.10 13.51 19.90; C233 5.89 14.59 19.66; H234 8.96 16.47 17.86; H235 8.82 14.84 18.56; H236 8.18 16.25 19.43; H237 7.20 15.30 16.69; H238 5.88 17.24 18.64; H239 6.79 17.71 17.20; H240 5.31 16.79 17.01; H241 3.88 11.53 17.55; H242 4.55 9.50 18.75; H243 5.27 10.46 20.05; H244 6.00 10.46 18.43; H245 3.15 11.61 20.53; H246 2.33 12.56 19.25; H247 2.30 10.80 19.23; H248 4.65 13.17 20.81; H249 6.25 15.35 20.33"}, "reactions": [{"sort": "protonation of its carbene by the face's O–H", "equation": "O–H* + IiPr → O* and (IiPr·H)*", "reacting_bonds": {"where_the_path's_search_began": "at an OH bonded to two Al, with that group's own hydrogen", "bonds_to_form": ["H202–C227"], "bonds_to_break": ["O200–H202"]}, "outcome": "No barrier was found along this path. DFT followed it downhill to the reacted state. It starts 0.77 eV below the reactants apart, with the gas's nearest atom 2.5 Å from one of the surface's.", "values": [{"quantity": "reaction energy with all the products on the surface, from the reactants apart", "eV": {"r²SCAN+rVV10": -1.87, "HSE06-D3(BJ)": -1.92, "optB88-vdW": -2.13, "rev-vdW-DF2": -1.76, "ωB97M-V": -1.88}, "agreement": "The slab's 5 methods with dispersion agree on the sign, and span 0.37 eV, or 20% of r²SCAN+rVV10's value."}], "states": [{"state": "the path's start", "is": "no minimum, but the point from which DFT's free relaxation began, as the potential's search placed it", "energy_eV": -0.77, "lengths_Å": {"H202–C227": 2.49, "O200–H202": 0.98}}, {"state": "the path's end", "is": "a minimum", "energy_eV": -1.87, "lengths_Å": {"H202–C227": 1.11, "O200–H202": 1.82}, "bonded_neighbours_Å": {"O200": "Al167 1.75, Al150 1.77", "H202": "C227 1.11", "C227": "H202 1.11, N226 1.33, N228 1.34"}, "bader_charges_e": {"O200": -1.67, "H202": 0.29, "C227": 1.02, "sum over the atoms from the gas": 0.59}, "gap_eV": {"r²SCAN+rVV10": 4.21, "HSE06-D3(BJ)": 5.28}, "dipole_e_Å": 0.13, "other_bonds_since_the_reactants": "Al150–O157 parted"}], "positions_Å": {"the path's end": "Al150 10.02 6.69 16.04; Al167 8.90 9.01 15.76; O200 10.33 8.36 16.54; H202 11.88 8.59 17.46; C223 13.52 12.41 17.12; C224 12.66 11.26 17.60; C225 11.93 11.57 18.90; N226 13.46 10.03 17.76; C227 12.93 8.81 17.76; N228 13.89 7.93 18.05; C229 13.66 6.48 18.21; C230 14.96 5.72 18.21; C231 12.83 6.24 19.47; C232 15.08 8.62 18.22; C233 14.81 9.94 18.04; H234 12.87 13.26 16.94; H235 14.06 12.15 16.21; H236 14.26 12.69 17.87; H237 11.93 10.98 16.84; H238 12.65 11.79 19.69; H239 11.31 12.46 18.74; H240 11.30 10.75 19.21; H241 13.03 6.20 17.36; H242 14.75 4.65 18.19; H243 15.53 5.92 19.12; H244 15.59 5.94 17.35; H245 13.38 6.57 20.36; H246 11.87 6.75 19.42; H247 12.63 5.17 19.56; H248 16.00 8.11 18.42; H249 15.44 10.80 18.05"}}], "rates": {"about": "Rates are by transition-state theory, from each named method's energies on r²SCAN+rVV10's structures, with a value for each temperature. The spread is the range of the methods' logarithms. rev-vdW-DF2 and optB88-vdW are close kin, so their agreement shows little. Gases are ideal, with their translation, rigid rotation, symmetry number and spin. Calculated vibrations are r²SCAN+rVV10's harmonic ones, of the whole molecule and of the surface's light atoms that it engages. A small imaginary one counts as real, and any under 50 cm⁻¹ is raised to that. Every site is taken to cover 0.2 nm², to match the calculated one, to ignore its neighbours and to trap each molecule that strikes it while it's empty. Desorption follows from that by detailed balance. “At once” marks a constant over kT/h, about 10¹³ s⁻¹, where this theory fails and no spread is given. A reaction's rate is how fast an unreacted site is converted for good, if that were its only reaction. A product can fall back until its by-product leaves, or until a further step uses it up, which is assumed to take a second. Only the time that a site spends unreacted is counted, so a rate can exceed that step's. The rate includes the wait for a molecule, so it can't exceed the collisions, and methods that all reach that limit may still differ on the barrier. Tunnelling, other conformers and a weakly bound molecule's free gliding are left out, so the spread isn't the whole error. These are single steps on an ideal face, and not rates of growth.", "celsius": [150, 250, 350, 450], "gas_pressure_Pa": 10, "log10_collisions_with_a_site_per_second": [4.3, 4.3, 4.2, 4.2], "the_whole_molecule": {"vibrations": "calculated", "entropy_of_adsorption_J_per_mol_K_at_250_C_and_1_bar": -210, "desorption": {"log10_prefactor_per_second_at_250_C": 19.0, "arrhenius_activation_energy_eV_at_250_C": {"r²SCAN+rVV10": 1.94, "rev-vdW-DF2": 1.83, "optB88-vdW": 2.13, "HSE06-D3(BJ)": 1.98, "ωB97M-V": 2.0}, "log10_rate_constant_per_second": {"r²SCAN+rVV10": [-4.1, 0.3, 3.3, 5.4], "rev-vdW-DF2": [-2.9, 1.3, 4.2, 6.2], "optB88-vdW": [-6.4, -1.5, 1.8, 4.1], "HSE06-D3(BJ)": [-4.6, -0.1, 3.0, 5.2], "ωB97M-V": [-4.8, -0.3, 2.8, 5.0], "spread": [3.5, 2.8, 2.4, 2.1]}}, "log10_share_of_sites_taken_if_it_did_not_react": {"r²SCAN+rVV10": [0.0, 0.0, 0.0, -1.3], "rev-vdW-DF2": [0.0, 0.0, -0.3, -2.0], "optB88-vdW": [0.0, 0.0, 0.0, -0.3], "HSE06-D3(BJ)": [0.0, 0.0, 0.0, -1.0], "ωB97M-V": [0.0, 0.0, 0.0, -0.9], "spread": [0.0, 0.0, 0.3, 1.7]}}, "reactions": [{"equation": "O–H* + IiPr → O* and (IiPr·H)*", "note": "No barrier was found on the path to its product. By r²SCAN+rVV10 at 150 °C its product mostly falls back, so its rate rests on the assumed further step, and would be higher if that is quicker.", "vibrations": "calculated", "log10_rate_of_first_reaching_its_product_per_site_per_second": {"r²SCAN+rVV10": [4.3, 4.3, 4.2, 4.2], "rev-vdW-DF2": [4.3, 4.3, 4.2, 4.2], "optB88-vdW": [4.3, 4.3, 4.2, 4.2], "HSE06-D3(BJ)": [4.3, 4.3, 4.2, 4.2], "ωB97M-V": [4.3, 4.3, 4.2, 4.2], "spread": [0.0, 0.0, 0.0, 0.0]}, "log10_rate_per_site_per_second": {"r²SCAN+rVV10": [-2.0, -1.5, -1.3, -2.3], "rev-vdW-DF2": [-2.1, -1.6, -1.5, -3.0], "optB88-vdW": [-1.2, -0.9, -0.7, -0.8], "HSE06-D3(BJ)": [-1.9, -1.4, -1.2, -1.9], "ωB97M-V": [-2.6, -2.0, -1.6, -2.2], "spread": [1.4, 1.1, 0.9, 2.2]}}]}, "run_times": ["placing of the adsorbate's starts, by geometry alone: 9 s on 4 vCPUs (AMD EPYC).", "relaxations with a learned potential, and not DFT, 2 runs (249 atoms): 2 to 101 s each on one shared H100.", "anneals by molecular dynamics, and relaxations with a learned potential, and not DFT, 2 runs (249 atoms): 74 to 83 s each on one shared H100.", "search for poses with the learned potential PET-MAD-S 1.6.0 and D3 (249 atoms): 5,528 s on 16 vCPUs (AMD EPYC).", "r²SCAN+rVV10 relaxation, with the learned potential PET-MAD choosing the steps, 10 runs (222 to 249 atoms): 76 to 664 s each on 16 vCPUs (AMD EPYC, Intel Xeon).", "r²SCAN+rVV10 single point, with a search for lower electronic states, 7 runs (222 to 249 atoms): 118 to 413 s each on 16 vCPUs (AMD EPYC, Intel Xeon).", "r²SCAN+rVV10 relaxation of a molecule in the DFT code, with the learned potential PET-MAD choosing the steps (27 atoms): 94 s on 8 vCPUs (Intel Xeon).", "r²SCAN+rVV10 single point of a molecule in the DFT code, with a search for lower electronic states (27 atoms): 57 s on 8 vCPUs (Intel Xeon).", "search for the step's paths with the learned potential PET-MAD and D3(BJ) (249 atoms): 10,691 s on 16 vCPUs (AMD EPYC).", "first guesses at the step's saddles with the learned potential PET-MAD and D3(BJ) (249 atoms): 1,086 s on 16 vCPUs (AMD EPYC).", "searches for saddles and their ends with a learned potential, and not DFT, 3 runs (249 atoms): 43 to 107 s each on one shared H100.", "turning groups about their bonds, with no energies: 5 s on 4 vCPUs (AMD EPYC).", "checks of the proposed structures with the learned potential PET-MAD and D3(BJ) (249 atoms): 371 s on 8 vCPUs (Intel Xeon).", "r²SCAN+rVV10 search for saddles and their ends in the DFT code, with the learned potential PET-MAD choosing the steps (249 atoms): 2,560 s on 32 vCPUs (Intel Xeon).", "rev-vdW-DF2 single point of a molecule in the DFT code, with a search for lower electronic states (27 atoms): 31 s on 8 vCPUs (AMD EPYC).", "optB88-vdW single point of a molecule in the DFT code, with a search for lower electronic states (27 atoms): 30 s on 8 vCPUs (AMD EPYC).", "HSE06-D3(BJ) single point of a molecule in the DFT code, with a search for lower electronic states (27 atoms): 32 s on 16 vCPUs (AMD EPYC).", "ωB97M-V single point of a molecule in the DFT code, with a search for lower electronic states (27 atoms): 160 s on 16 vCPUs (Intel Xeon).", "rev-vdW-DF2 single point, with a search for lower electronic states, 3 runs (222 to 249 atoms): 90 to 300 s each on 16 vCPUs (AMD EPYC, Intel Xeon).", "optB88-vdW single point, with a search for lower electronic states, 3 runs (222 to 249 atoms): 133 to 438 s each on 16 vCPUs (AMD EPYC, Intel Xeon).", "HSE06-D3(BJ) single point, with a search for lower electronic states (222 atoms): 18 s on one H200.", "ωB97M-V single point, with a search for lower electronic states (222 atoms): 64 s on one H200.", "HSE06-D3(BJ) single point, with a search for lower electronic states, 2 runs (249 atoms): 508 to 1,061 s each on 16 vCPUs (AMD EPYC, Intel Xeon).", "a run of the DFT code that needed more memory, 2 runs (249 atoms): 609 to 1,197 s each on 16 vCPUs (AMD EPYC, Intel Xeon).", "ωB97M-V single point, with a search for lower electronic states, 2 runs (249 atoms): 1,840 to 2,217 s each on 32 vCPUs (Intel Xeon).", "r²SCAN+rVV10 force constants by finite differences in the DFT code, 6 runs (222 to 249 atoms): 1,040 to 5,376 s each on 16 vCPUs (AMD EPYC, Intel Xeon).", "r²SCAN+rVV10 force constants by finite differences in the DFT code (27 atoms): 1,190 s on 8 vCPUs (AMD EPYC)."]}